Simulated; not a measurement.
{"formula": "Ti2Ir6B", "space_group": "P4/mmm", "property": "optical response and colour of a metal", "method": {"name": "r²SCAN", "program": "dft", "known_error": "In our tests on 21 metals, its reflectance near 633 nm missed the measured one by 4 percentage points in the median, but by 19 to 28 in copper, TiN and AuAl₂, and in an earlier test by 38 in VN."}, "notes": ["The spectrum is that of independent particles, without local fields or spin–orbit coupling. The free electrons' damping isn't calculated, but taken as 0.1 eV. The transitions between bands are smeared by 0.1 eV, and their lifetimes, which would smooth peaks and dips, are left out.", "A reflectance is a flat surface's at normal incidence, and the colour is that of its mirror reflection in daylight. They and ε are means over polarisations. The film is free-standing and has that mean ε, and the sunlight is AM1.5G. The sphere is far smaller than the wavelength, and a value for a range is a mean over photon energy.", "The lowest plasmon is taken as the first energy at which ε₁ rises through zero with an ε₂ under 2, or under 5 if that zero is sharp."], "structure": {"cell": {"a": 3.996, "c": 7.785}, "sites": [["Ti", "2g", 0, 0, 0.2659], ["Ir", "2e", 0, 0.5, 0.5], ["Ir", "2f", 0, 0.5, 0], ["Ir", "2h", 0.5, 0.5, 0.2624], ["B", "1c", 0.5, 0.5, 0]], "relaxed_in": "r²SCAN", "starting_structure": "a guess, made by putting other elements into another crystal's structure, and relaxing or resizing it with learned potentials"}, "values": {"unscreened_plasma_energy_of_free_electrons_eV": 4.27, "least_unscreened_plasma_energy_over_polarisations_eV": 3.45, "polarisation_of_plasmon_and_onset": "across c", "lowest_plasmon_eV": null, "interband_onset_eV": null, "reflectance_percent": {"450 nm": 65, "550 nm": 62, "633 nm": 58, "650 nm": 57}, "permittivity_at_633_nm": {"ε1": 29, "ε2": 33}, "interband_ε2": {"0.5 eV": 14, "0.75 eV": 18, "1 eV": 26, "1.25 eV": 25, "1.5 eV": 19, "2 eV": 35, "3 eV": 37, "5 eV": 9.0}, "colour_CIELAB": {"L*": 83, "a*": -2, "b*": -3, "C*": 3}, "sunlight_absorbed_by_an_opaque_piece_percent": 42, "daylight_through_a_10_nm_film_percent": 8, "width_of_hyperbolic_range_eV": 0.0, "absorption_of_a_small_sphere_in_water_um2_per_um3": {"400 to 700 nm": 5.5, "700 to 1350 nm": 2.8}, "mean_interband_ε2_from_800_to_2500_nm": 22}, "ground_state": {"method": "r²SCAN", "program": "dft", "energy_above_hull_meV_per_atom": 103, "magnetic_order": "none"}, "notes_on_the_results": {"notes": ["The free electrons' plasma energy is 4.27 eV (4.6 across c and 3.5 along c). The plasmon is given for light polarised across c, where the crystal conducts best. That polarisation's ε₁ first rises through zero at 0.73 eV, but with an ε₂ of 20 that is too damped to count as a plasmon. That polarisation has no plasmon up to 24 eV.", "Up to 8 eV, the mean ε₂ of the transitions between bands has local peaks of 30 at 1.1 eV and 45 at 2.4 eV. For light polarised across c, the ε₂ of the transitions between bands is already over 1 at 0.3 eV, the lowest energy that is looked at, so no onset is given.", "At 633 nm, depending on the polarisation, it reflects 57% across c and 60% along c, a contrast of 3 points.", "Between 0.5 and 5 eV, a small sphere of it in water absorbs with its most prominent peak at 1.32 eV, where its cross-section for each volume is 3.7 μm² per μm³ and ε is 15 + 23i for the polarisation that absorbs most. By 5 eV that cross-section has risen further, to 59. The sphere's plasmon needs ε₁ near −3.5 and a small ε₂.", "From 2.65 eV to 2.85 eV, ε₁ is negative for one polarisation and positive for another, and that is the widest of several such stretches. But to count as hyperbolic it has to be larger in size than ε₂ in both, and no such range is 0.05 eV wide. Within that stretch it comes nearest at 2.74 eV, where ε is 4.1 + 42i across c and −3.8 + 42i along c.", "The remaining notes are on the crystal's structure and ground state.", "Another structure of this formula, one built by analogy with a form of Ti₂Rh₆B, in space group Fm-3m, lies 98 meV per atom below the crystal."]}, "run_times": {"this_property": ["r²SCAN single point with independent-particle optics (9 atoms, 486 k-points, 145 bands, k·p interpolation between the k-points): 2.0 min on 4 vCPUs (Intel Xeon)."]}}